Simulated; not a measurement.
{"formula": "ZrNi8Au3", "space_group": "R3m", "property": "magnetic ground state among collinear orders", "method": {"name": "r²SCAN", "program": "dft", "known_error": "On metals of V to Ni other than oxides and halides in our tests, it told rightly whether a magnet has a net moment or is an antiferromagnet in 82 of 96, made strong magnets' net moments 14% too large on average, and gave moments to 13 of 22 that have no magnetic order. Its competing phases and elements may have used any of our builds. Put on one zero, their energies agreed within 0.13 meV per atom in nine of ten, but about one magnetic run in fifty ended in another state."}, "notes": ["The moments are spins alone, and a site's is that within a sphere whose radius is about 0.4 of its atom's shortest bond.", "A label such as Ni1 counts that element's sites, in the structure's order.", "The values with spin–orbit coupling rest on a further run, with no atom moved and the spins started along c. All the others leave it out.", "Moments that are too large can reverse the polarisation's sign, as they do in iron.", "In our tests r²SCAN made most magnetic metals' net moments too large, a few by over half. A weak moment can be several times too large, and even a large one may not be real."], "caution": "Some of these results are doubtful; see the notes after them.", "values": {"magnetic_order": "ferromagnetic", "kind_of_order_is_decided_in_this_method": true, "net_moment_μB_per_formula_unit": 3.0, "magnetisation_T": 0.23, "site_moments_μB": {"Zr": -0.09, "Ni1": 0.44, "Ni2": 0.5, "Ni3": 0.37, "Ni4": 0.45}, "spin_polarisation_at_fermi_level_percent": -52, "with_spin_orbit": {"sizes_of_spin_moments_μB": {"Ni": 0.42}, "net_spin_moment_μB_per_formula_unit": 2.93}, "without_it_on_the_same_k_points": {"sizes_of_spin_moments_μB": {"Ni": 0.42}, "net_spin_moment_μB_per_formula_unit": 2.98}, "list_of_orders": [{"order": "parallel spins", "energy_meV_per_magnetic_atom": 0}, {"order": "no moments", "energy_meV_per_magnetic_atom": 11.1}]}, "structure": {"cell": {"a": 4.789, "c": 23.363}, "sites": [["Zr", "3a", 0, 0, 0], ["Ni", "3a", 0, 0, 0.1871], ["Ni", "3a", 0, 0, 0.6876], ["Ni", "9b", 0.1667, 0.8333, 0.2705], ["Ni", "9b", 0.1663, 0.8337, 0.7706], ["Au", "3a", 0, 0, 0.3746], ["Au", "3a", 0, 0, 0.5005], ["Au", "3a", 0, 0, 0.875]], "relaxed_in": "r²SCAN", "starting_structure": "a calculated one from the Alexandria database"}, "ground_state": {"method": "r²SCAN", "program": "dft", "energy_above_hull_meV_per_atom": 95}, "notes_on_the_results": {"notes": ["By their coarse meshes of k-points, the list's energies can be several meV off.", "The polarisation is averaged over about 0.1 eV, and is negative since it favours the minority spin.", "This is the lowest state found from ten collinear starts. The list's distances and energies, per Ni, are from rougher runs with fewer k-points, on the structure relaxed from parallel spins. With the two compared states relaxed and with the full k-points, the best other state lies 13.4 meV per Ni higher."]}}